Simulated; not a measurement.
{"formula": "Y2Ta2GeSi", "space_group": "P4mm", "property": "orbital make-up of the electronic states", "method": {"name": "r²SCAN, with Löwdin's projections of the states", "program": "our DFT code", "known_error": "In our tests on 61 crystals, our DFT code and VASP agreed within 0.05 eV on a centre and 1 point on a share nine times in ten, but another choice of orbitals often changes a share by 10 to 60% of itself, and typically moves a centre by 0.1 eV, or by 0.3 for an early metal's d and 0.7 for a metal's p."}, "notes": ["Our DFT code projects the states on free atoms' orbitals, made orthogonal by Löwdin's method, and our own script averages over energy, so counts and shares are approximate.", "A shell's centre is the mean energy of the middle 80% of its filled states, over all its element's atoms, and its marks are the means around their 10% and 90% points. Its count includes its share of the bonds, so a formally empty shell has one too.", "Energies are from the Fermi level, and states are counted down to −17 eV. A shell may have gaps between its marks, so its centre is a mean and needn't be a level. Weight in a distant band can pull a mark far out, and the centre too.", "Densities of states are of both spins, and are converged to about 5%, except beside narrow peaks and in dips. Those at the Fermi level are averaged over about 0.1 eV, so beside a steep edge they take in its tail.", "The rest of the states lies in shells that aren't named, such as most elements' outer s, or in no orbital, as between the atoms. Most metals' empty p shells aren't projected on, so their neighbours' counts and shares take in part of that weight.", "The d shell of Y is wide enough to take in part of the neighbours' states, so its weight in the filled states and at the Fermi level can be too high.", "These states are calculated without spin–orbit coupling, which would split Ta 5d.", "The remaining notes are on the crystal's structure and ground state.", "r²SCAN can give a metal moments that are too large, or that the real one lacks, and can choose the wrong order."], "values": {"filled_shells": {"Y 4d": {"electrons_per_atom": 2.1, "centre_eV": -1.93, "lower_mark_eV": -6.2, "upper_mark_eV": -0.4}, "Ta 5d": {"electrons_per_atom": 4.0, "centre_eV": -2.01, "lower_mark_eV": -5.1, "upper_mark_eV": -0.6}, "Ge 4s": {"electrons_per_atom": 1.3, "centre_eV": -8.95, "lower_mark_eV": -9.7, "upper_mark_eV": -6.2}, "Ge 4p": {"electrons_per_atom": 3.2, "centre_eV": -2.71, "lower_mark_eV": -4.5, "upper_mark_eV": -1.0}, "Si 3p": {"electrons_per_atom": 3.1, "centre_eV": -2.7, "lower_mark_eV": -4.5, "upper_mark_eV": -1.0}}, "states_at_the_fermi_level_per_eV_per_atom": 0.31, "mean_states_per_eV_per_atom_in_ranges_from_the_fermi_level": {"−1.5 to 0 eV": 0.86, "−0.3 to 0 eV": 0.37, "0 to 0.3 eV": 0.33, "0 to 1.5 eV": 0.48}, "shares_at_the_fermi_level_percent": {"Ta 5d": 45, "Y 4d": 41, "Ge 4p": 3, "Si 3p": 3, "the rest": 7}, "states_at_the_fermi_level_per_eV_per_atom_of_its_element": {"Y 4d": 0.38, "Ta 5d": 0.42, "Ge 4s": 0.004, "Ge 4p": 0.06, "Si 3p": 0.056}}, "structure": {"cell": {"a": 3.997, "c": 7.853}, "sites": [["Y", "1a", 0, 0, 0], ["Y", "1b", 0.5, 0.5, 0.2952], ["Ta", "2c", 0.5, 0, 0.6521], ["Ge", "1a", 0, 0, 0.4083], ["Si", "1b", 0.5, 0.5, 0.8848]], "relaxed_in": "r²SCAN", "starting_structure": "a calculated one from the Open Quantum Materials Database"}, "ground_state": {"method": "r²SCAN", "program": "our DFT code", "energy_above_hull_meV_per_atom": 45, "magnetic_order": "ferromagnetic"}, "notes_on_the_results": {"notes": ["Within 1.5 eV of the Fermi level the density of states, per eV and atom and averaged over about 0.1 eV, is highest (1.46) at −1.35 eV. It stays above half of that from −1.58 to −0.48 eV, which reaches beyond those 1.5 eV. Within 1.5 eV of the Fermi level it is lowest (0.29) at +0.05 eV."]}, "run_times": {"this_property": ["Our DFT code, r²SCAN single point with density of states (6 atoms, 405 k-points, 2,601-point k-mesh for the density of states, spin-polarised): 40 s on 16 vCPUs (AMD EPYC)."]}}